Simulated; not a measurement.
{"property": "core-level binding energies and their shifts (XPS)", "surface": "bare monoclinic HfO₂(-111)", "species": "HI (hydrogen iodide), after a reaction on the surface. It is split into I (bonded to the surface's Hf) and H (bonded to the surface's O). Within the adsorbate 1 I–H bond opened.", "structure_from": "r²SCAN+rVV10 in our DFT code relaxed it, after a search with a learned potential. That search was for the whole adsorbate and met this product on the way, so other products may lie lower, and the barrier to it wasn't calculated. In that functional it lies at -2.27 eV from the clean slab and the free adsorbate.", "series": ["Core levels of the products of the adsorption of the hydrogen halides on bare monoclinic HfO₂(-111), changing the halogen", "Core levels of the products of the adsorption of HI on bare oxides, changing the oxide", "Core levels of the products of the adsorption of HI on monoclinic HfO₂(-111), changing how the surface is ended"], "slab": "The slab was cut from the bulk crystal, with 3 trilayers, of which the lowest is held. Its back is bare and relaxed. Here its cell has 72 O, 36 Hf, I and H in all, on 1.31 nm², which makes 0.76 of the added species per nm².", "definition": "A binding energy is the energy that takes one electron out of that atom's core shell, with the other electrons relaxed and the nuclei held, as in the main line of an X-ray photoelectron spectrum (XPS). It counts from the clean face's vacuum level, with the substrate's own lines held where they are on the clean face, as spectra are aligned in practice. A measured spectrum counts from the sample's Fermi level, and so lies several eV lower, so it's the distances between the lines here, the substrate's included, that compare with one. A shift is this line less the other, so that a positive one is a higher binding energy. Its initial-state part is the change in the depth of the shell's Kohn–Sham level without a hole, and its final-state part is the rest, which is negative where the hole is better screened. Satellites, multiplets and vibrations are left out.", "method": "Plane-wave PAW DFT in VASP 6.6.1, in r²SCAN, HSE06 and PBEsol, all on that one structure, with a cutoff of 450 eV, real-space projectors, Gaussian smearing of 0.05 eV, the Γ point, and the Coulomb kernel cut off across the vacuum. The PAW files are O, Hf_sv_GW, I and H. Each energy is the difference of two self-consistent total energies, with and without the hole (ΔSCF). The hole is spherical and has no spin, and the rest of the core is frozen. The runs have no spin. The electron leaves the slab. Our own classical correction turns the thin slab, with a hole in every cell, into a thick solid with one hole. It treats the hole as a charge in a layered dielectric (after Komsa and Pasquarello, Phys. Rev. Lett. 110, 095505, 2013), whose permittivity is the slab's own answer to a field in r²SCAN. With a hole the bands' fillings are held, with few or no empty bands, so VASP's warnings of too few bands and of their order are expected. The energy is minimised until a step gains under 3 meV, or for at most 16 steps (twice, if those still gain over 30), in PBEsol from the ground state's orbitals, and then in each other functional from the last one's. That aims at the state which grows out of the ground state, though where the hole pulls an empty level down, electrons can drift into it. Charges are Bader's, from critic2, and count the hole's own. They're only a rough guide to a shift, since a hole makes its atom's basin swell, and the border between two atoms of one element moves easily. So a species' gain of Bader electrons overstates what the hole draws from the slab, most of all where its atom is bonded to the surface. A bond here is a distance within about 0.4 Å of the sum of two covalent radii.", "scale": "The calculation gives only differences, so each functional is made to match one measured line of each element, which no shift depends on: I 3d5/2 at 627.56 eV in HI gas (as given by Beach, 1985); Hf 4f7/2 at 14.2 eV from the Fermi level in hafnium (as given by the X-Ray Data Booklet), with HSE06 made to match r²SCAN on HfCl4 gas instead; O 1s at 539.9 eV in H2O gas (as given by Ozaki et al., 2016). ", "known_errors": "Our lab check was on OH, water and small molecules on oxides, half of them on TiO₂. r²SCAN missed 14 measured shifts between two lines of one element in one sample by 0.30 eV on average, or 11% of their mean size (HSE06 by 0.31 eV and PBEsol by 0.29 eV), and by 1.1 at most, and had the right sign in 14 of the 14 of 0.2 eV or more. It missed 4 distances between lines of unlike elements by 0.34 eV on average, or 0.16% (HSE06 by 0.26 eV and PBEsol by 0.53 eV), and by 0.5 at most. That met our own marks. It had no case like this one, with such a species on this sort of substrate, so these values' errors may be larger. A transition metal's own line in a compound is less sure: r²SCAN missed 6 measured shifts of Ti, Cr, Fe and Co between gases by 0.45 eV on average, or 18% (HSE06 by 0.30 eV). The scale of Hf is set in a metallic crystal, and carries over to other materials less well. On such scales r²SCAN's binding energies of gases were off from measurements by -0.1 to +0.1 eV for Sn, -1.2 to -0.3 eV for Ti, -1.1 to -0.3 eV for Cr, +0.3 to +0.4 eV for Fe and +0.2 to +0.9 eV for Co (at most 0.3%), and no other element was tested. A distance between such a line and another element's has that error too, and shifts between like compounds should be surer. On the molecules by which we chose the PAW files, r²SCAN's shifts differed on average from those of all-electron PySCF, whose whole core relaxes, by 0.05 eV for I (1%; 3 molecules; 0.32 eV in the final-state part alone), 0.04 eV for Hf (2%; 3 molecules; 0.25 eV in the final-state part alone) and 0.03 eV for O (2%; 8 molecules; 0.05 eV in the final-state part alone). In tests on a few insulators and semiconductors, a line moved by 0.03 eV on average and 0.16 at most with the holes twice as far apart, at the same coverage (21 holes, in PBEsol); by 0.03 eV on average and 0.10 at most with a thicker slab (9 holes, in PBEsol); by 0.01 eV on average and 0.08 at most with a finer k-mesh (15 holes, in PBEsol); by 0.03 eV on average and 0.13 at most with a cutoff of 600 eV and exact projectors (9 holes, in r²SCAN). Between our thin slabs of one compound, the distance of the substrate's own lines from each other varies by up to about 0.4 eV (0.7 in SrTiO₃). No shift of a surface species from a free molecule was checked against measurements, and such a one also has the error of the face's vacuum level. The lines are for this coverage, and include the field of the species in the other cells. In three PBEsol tests outside metals, a quarter of the coverage moved a line by 0.14 to 0.37 eV, or 14 to 27% of the species' change to the vacuum level. A line also depends on its structure: bonds 0.02 Å shorter moved one molecule's Hf 4f by 0.22 eV.", "substrate": {"about": "Its own lines are of a hole on one atom near the clean slab's middle, which is only 4 Å under its outermost atoms, moved by their initial-state shifts to the mean of that element's atoms there.", "binding_energy_eV": {"Hf 4f7/2": {"r²SCAN": 21.57, "HSE06": 21.54, "PBEsol": 21.24}, "O 1s": {"r²SCAN": 535.48, "HSE06": 535.48, "PBEsol": 535.65}}, "standard_deviation_of_those_atoms'_levels_in_r²SCAN_eV": {"Hf": 0.1, "O": 0.33}, "electronic_permittivity_in_the_slab's_middle_in_r²SCAN": 4.6, "change_of_the_vacuum_level_from_the_clean_face's_in_r²SCAN_eV": 0.27}, "lines": [{"line": "I 3d5/2", "atom": "I1", "which_is": "I, bonded to Hf of the surface", "atoms_like_it_with_itself": 1, "bond_lengths_ang": {"surface Hf": [2.96]}, "hydrogen_bonds": ["accepted from O, 2.92 Å from the H"], "height_over_the_clean_face's_outermost_heavy_atom_ang": 1.4, "binding_energy_eV": {"r²SCAN": 624.14, "HSE06": 624.16, "PBEsol": 624.23}, "shifts": [{"from": "free HI's I bonded to H", "eV": {"r²SCAN": -3.42, "HSE06": -3.4, "PBEsol": -3.33}, "initial-state_part_in_r²SCAN_eV": -1.21, "final-state_part_in_r²SCAN_eV": -2.21}], "in_r²SCAN": {"bader_charge_without_and_with_the_hole_e": [-0.65, 0.07], "species'_gain_of_bader_electrons_with_the_hole": 0.27, "correction_for_the_hole's_images_already_included_eV": 2.5}}, {"line": "Hf 4f7/2", "atom": "Hf2", "which_is": "surface Hf bonded to 6 O, and to I of the species", "atoms_like_it_with_itself": 1, "bond_lengths_ang": {"O": [2.05, 2.12, 2.13, 2.16, 2.21, 2.21], "species I": [2.96]}, "height_over_the_clean_face's_outermost_heavy_atom_ang": -1.3, "binding_energy_eV": {"r²SCAN": 21.58, "HSE06": 21.56, "PBEsol": 21.25}, "shifts": [{"from": "the substrate's own line", "eV": {"r²SCAN": 0.01, "HSE06": 0.02, "PBEsol": 0.01}, "initial-state_part_in_r²SCAN_eV": 0.07, "final-state_part_in_r²SCAN_eV": -0.06}], "in_r²SCAN": {"bader_charge_without_and_with_the_hole_e": [2.58, 2.65], "correction_for_the_hole's_images_already_included_eV": 2.24}}, {"line": "O 1s", "atom": "O3", "which_is": "surface O bonded to H and 2 Hf", "atoms_like_it_with_itself": 1, "bond_lengths_ang": {"H": [0.97], "Hf": [2.14, 2.17]}, "hydrogen_bonds": ["donated to I, 2.92 Å from the H"], "height_over_the_clean_face's_outermost_heavy_atom_ang": 0.1, "binding_energy_eV": {"r²SCAN": 536.86, "HSE06": 536.85, "PBEsol": 536.87}, "shifts": [{"from": "the substrate's own line", "eV": {"r²SCAN": 1.37, "HSE06": 1.37, "PBEsol": 1.22}, "initial-state_part_in_r²SCAN_eV": 0.37, "final-state_part_in_r²SCAN_eV": 1.0}], "in_r²SCAN": {"bader_charge_without_and_with_the_hole_e": [-1.32, -0.83], "correction_for_the_hole's_images_already_included_eV": 2.31}}], "agreement_of_the_functionals": {"shifts_whose_sign_they_agree_on": 2, "shifts_whose_sign_they_disagree_on": 0, "other_shifts_within_0.1_eV_of_zero_in_one_or_more": 1, "their_mean_span": "0.08 eV, or 5% of the shifts' mean size"}, "clean_face's_top_atoms'_binding_energies_in_r²SCAN_eV": ["O bonded to 2 Hf, 0.0 Å deep: 534.35", "Hf bonded to 6 O, 1.4 Å deep: 21.67", "O bonded to 3 Hf, 0.5 Å deep: 535.17", "Hf bonded to 7 O, 1.4 Å deep: 21.33", "O bonded to 4 Hf, 2.2 Å deep: 535.37", "O bonded to 3 Hf, 1.0 Å deep: 535.04", "O bonded to 3 Hf, 2.5 Å deep: 535.28"], "structure": {"about": "In Å, with z along the outward normal. The atoms with lines are numbered, and the rest of the species and the slab's nearest atoms follow.", "cell_ang": [[11.87, 0.0, 0.0], [-4.945, 11.033, 0.0], [0.0, 0.0, 21.0]], "atoms": ["I1 0.00 0.00 0.00", "Hf2 -0.24 -1.04 -2.76", "O3 -1.27 3.16 -1.37", "H -1.33 2.51 -0.66", "O -2.20 -1.56 -2.45", "O 0.96 0.51 -3.57", "O 0.13 -3.05 -3.36", "Hf -2.88 4.12 -2.41", "O 1.77 -1.55 -2.18", "Hf -0.10 2.33 -3.01", "O -0.65 -1.15 -4.94", "O -1.46 0.80 -2.87", "O -1.83 3.40 -3.92", "O -1.49 5.71 -2.34", "O -3.98 2.26 -1.98", "O 0.81 4.29 -3.41", "O 1.68 2.34 -1.96", "Hf 0.48 -2.97 -5.45", "Hf -3.41 0.16 -2.65", "Hf 2.81 0.39 -2.29", "Hf 0.65 0.43 -5.72", "Hf 2.22 -3.53 -2.62", "O 1.77 -1.40 -5.64"]}, "run_times": ["the ground state of a slab in VASP, in PBEsol and then r²SCAN and then HSE06, with its answer to a field (110 atoms): 3,100 s on 16 vCPUs (Intel Xeon).", "a core hole of a slab in VASP, in PBEsol and then r²SCAN and then HSE06, 3 runs (110 atoms): 1,937 to 3,726 s each on 16 vCPUs (AMD EPYC, Intel Xeon)."]}